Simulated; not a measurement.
{"property": "migration barrier, by several methods", "host": "ZrO2", "host_structure": "monoclinic", "defect": "interstitial Si", "charge": 4, "unpaired_electrons": 0, "definition": "The highest point of the lowest path that was found on which the guest can travel without end in at least one direction, counted from the defect's lowest form (a form is a relaxed local minimum), at a fixed charge and spin. As for diffusion in equilibrium, the path needn't pass through that form, though a guest that starts there has to get out of it first. The guest may take a host atom's site while that atom stays beside it (within 3.3 Å for the lowest form, unless the path has a lower one, and about 4.7 Å on the way, or 0.3 Å more in the larger cell). It leaves out the energy to form the defect, and any trapping at others. That path is r²SCAN's, for travel within the (1 0 0) plane. A rough first look in r²SCAN tried the charges +4, +2 and 0. This one was taken as the lowest of those over part of the gap. It needn't be the stable one at a given Fermi level.", "in_every_method": "The structures are r²SCAN's, in fixed supercells on the host's r²SCAN lattice, and the other methods' values are at those. A method shares the doubts of those that it builds on. There is no zero-point, thermal or spin–orbit term, and the two functionals have no added dispersion term. The values are for supercells with no spin polarisation, and a state with opposite moments on two parts of the defect can be lower. A charged cell has a uniform background, and no correction, which would nearly cancel in a barrier.", "check_against_measurements": "The only measured barriers of interstitials in oxides were of H, Li and He in TiO₂, SnO₂ and In₂O₃. The methods agreed far better with each other than with those. The search can miss a lower form or path, which no later method would mend, and a measured barrier can include trapping or be along a harder direction.", "methods": [{"method": "r²SCAN", "program": "dft", "how": "Plane-wave PAW DFT, on the host's r²SCAN lattice, with the supercell fixed and all atoms free. Forms were relaxed from many starts and joined by climbing-image elastic bands, in r²SCAN at 420 eV, in 96 sites with one mean-value k-point. The search then went on from its low forms and hops in 240 sites with the Γ point. In all it took 182 relaxations and 155 bands in r²SCAN. r²SCAN's barrier is from single points on the deciding structures, at 520 eV with one mean-value k-point. Those runs were made earlier, and aren't among the times below.", "known_error": "It missed 5 measured barriers in oxides by 0.42 eV on average (at worst 1.16 too low).", "barrier_eV": 2.27}, {"method": "HSE06", "program": "dft", "how": "r²SCAN's value, plus the change from r²SCAN to HSE06 in self-consistent single points, in 96 sites at 520 eV with one mean-value k-point.", "known_error": "It missed 5 measured barriers in oxides by 0.44 eV on average (at worst 1.17 too low).", "barrier_eV": 2.37}, {"method": "RPA+ on r²SCAN's orbitals", "program": "dft", "how": "r²SCAN's value, plus the change from r²SCAN to exact exchange with random-phase correlation and a local short-range correction, evaluated once on r²SCAN's orbitals. That is for the whole cell of 96 sites at 500 eV, without the cores' correlation, at the one k-point (½, ½, 0).", "known_error": "It missed 5 measured barriers in oxides by 0.47 eV on average (at worst 1.16 too low). Another k-point moved its change by up to 0.24 eV in a test with a small gap, and by 0.03 or less in four others.", "barrier_eV": 2.38, "each_run_with_its_scf": ["26.6 minutes on 32 vCPUs, with 28 GiB", "28.9 minutes on 32 vCPUs, with 27 GiB"]}, {"method": "RPA+ on HSE06's orbitals", "program": "dft", "how": "HSE06's value, plus the change from HSE06 to exact exchange with random-phase correlation and a local short-range correction, evaluated once on HSE06's orbitals. That is for the whole cell of 96 sites at 500 eV, without the cores' correlation, at the one k-point (½, ½, 0).", "known_error": "It missed 5 measured barriers in oxides by 0.47 eV on average (at worst 1.16 too low). Other k-points moved its change by up to 0.05 eV in five hops in Si and Ge.", "barrier_eV": 2.4, "each_run_with_its_scf": ["36.1 minutes on 32 vCPUs, with 39 GiB", "36.8 minutes on 32 vCPUs, with 40 GiB"]}, {"method": "CCSD(T) embedded in RPA+", "program": "dft", "how": "The value in RPA+ on HSE06's orbitals, plus the change when coupled cluster with singles, doubles and perturbative triples replaces it for 72 electrons on and around 1 Si, 6 O and 3 Zr, in the same cell and at the same k-point. It keeps about 8 to 11 virtual natural orbitals for each occupied one, with an MP2 correction for more. The rest of the crystal stays in RPA+.", "known_error": "It missed 5 measured barriers in oxides by 0.46 eV on average (at worst 1.13 too low). A larger region or more virtual orbitals moved it by up to 0.03 eV in five simple closed-shell hops.", "barrier_eV": 2.51, "each_run_with_its_scf_and_rpa": ["93.2 minutes on 32 vCPUs, with 40 GiB", "91.2 minutes on 32 vCPUs, with 40 GiB"]}], "warnings_in_those_runs": {"correlation_precision": "With these settings, the correlated method runs partly below double precision."}, "structures": {"about": "r²SCAN's places in the smaller cell, in Å, of the atoms near the change, at the minimum and then at the saddle, where like atoms are paired by nearness. The saddle needn't lie beside the minimum, so the arrows needn't show a single hop, and an atom's periodic image may be nearer to the guest than the place that is shown. A star marks CCSD(T)'s region.", "unit_cell_ang": [[5.154, 0.0, 0.0], [0.0, 5.226, 0.0], [-0.872, 0.0, 5.259]], "supercell_ang": [[-1.744, 0.0, 10.518], [9.436, 0.0, 5.259], [-0.872, 10.451, 5.259]], "atoms": ["Si* 0.00 0.00 0.00 → -0.18 -0.99 0.22", "O* -0.18 1.60 0.74 → -0.32 2.16 1.03", "O* 0.42 -0.53 1.61 → 0.45 -0.38 1.55", "O* 0.80 -1.33 -0.69 → 0.81 -1.62 -0.89", "O* -1.57 -0.68 0.06 → -1.79 -0.88 0.11", "O* 0.19 0.85 -1.48 → 0.08 0.72 -1.24", "O* -0.15 -3.23 0.85 → -0.24 -2.73 0.89", "Zr* -1.72 0.56 1.89 → -1.56 0.72 1.80", "Zr* 1.55 3.03 1.15 → 1.55 3.04 1.17", "Zr* -1.05 2.71 -1.02 → -0.94 2.62 -0.97", "O -2.64 1.58 0.06 → -2.61 1.52 0.04", "Zr -0.95 -2.68 -1.09 → -1.07 -2.85 -1.32", "Zr 1.65 -2.26 1.18 → 1.82 -2.34 1.23", "O 0.74 3.64 -0.74 → 0.84 3.59 -0.85", "O 0.30 4.45 1.90 → 0.43 4.65 1.80", "O -0.66 1.18 3.50 → -0.66 1.11 3.59", "O -2.02 4.17 0.19 → -2.04 4.18 0.13", "Zr 2.29 0.01 -1.61 → 2.08 0.09 -1.51", "O 2.64 1.46 -0.08 → 2.65 1.50 -0.02", "O 2.19 1.57 2.55 → 2.19 1.57 2.61", "O -1.60 -1.16 -2.46 → -1.63 -1.22 -2.51", "O -3.13 1.69 2.75 → -3.07 1.68 2.71", "O 3.18 -1.07 0.11 → 3.09 -1.05 0.15"]}, "run_times": ["r²SCAN single point, in the DFT code, 2 runs (97 atoms): 11 to 12 s each on 16 vCPUs (AMD EPYC).", "HSE06 single point, in the DFT code, 2 runs (97 atoms): 60 to 69 s each on 16 vCPUs (AMD EPYC).", "RPA+ single point on r²SCAN's orbitals, in the DFT code, 2 runs (97 atoms): 1,596 to 1,738 s each on 32 vCPUs (AMD EPYC).", "RPA+ single point on HSE06's orbitals, in the DFT code, 2 runs (97 atoms): 2,169 to 2,210 s each on 32 vCPUs (AMD EPYC).", "CCSD(T) within RPA+ single point on HSE06's orbitals, in the DFT code, 2 runs (97 atoms): 5,476 to 5,591 s each on 32 vCPUs (AMD EPYC)."]}